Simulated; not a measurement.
{"material": "amorphous Ga₁₄Se₆₄Te₂₂", "nominal_atomic_percent": {"Ga": 14.0, "Se": 64.0, "Te": 22.0}, "how_its_cells_were_made": "A learned potential (a NEP) cooled 6 melts of about 100 atoms (starting temperature 1200 K) at 0.7 K/ps, under 0.3 GPa, and another, PET-MAD, annealed them. VASP, in r²SCAN+rVV10 without spin, then relaxed each glass's atoms and volume at 0 K. The melts were cooled under a load, which was chosen to bring six trial glasses near their measured densities. So fast a quench leaves more disorder than a real glass has, and the composition may really crystallise or unmix.", "cells": 6, "density": {"method": "The volume that VASP's r²SCAN+rVV10 gave after the learned potential's quench.", "known_error": "It was about 4% under the measured density in 32 chalcogenide glasses and films.", "g_per_cm3": 4.82}, "thermal_conductivity": {"method": "Calculated by the harmonic theory of Allen and Feldman, in r²SCAN+rVV10 without spin, by our plane-wave PAW DFT code. That relaxed each cell's atoms again at its volume, to 0.003 eV/Å, and found its force constants by perturbation theory, at 420 eV and Γ. They were interpolated to 4×4×4 wavevectors, with the long-ranged forces of the Born charges. Those forces are left out in cells 1, 2, 3, 4 and 6, where the filled and empty levels at that k-point, which may be a defect's, lie within 0.5 eV, and the levels there are smeared by 0.05 eV. A mode's diffusivity sums its couplings to the others by the heat flux, and we gave that sum's delta function a Gaussian's standard deviation of 0.33 to 0.34 meV, which is four spacings of the lower half of the modes. The modes have Bose–Einstein statistics, and the structure is frozen at every temperature. Anharmonicity, the long free paths of sound waves, any electrons' heat and a film's interfaces are left out.", "known_error": "It usually reads low, and it failed its check on changes. For about 35 chalcogenide glasses and films at room temperature, it gave a median of about 0.75 of the measured value, and 0.6 to 1.15 for eight in ten. Most bulk selenides read about 0.7, as did Ge₂Sb₂Te₅, the best-measured film, while one laboratory's films and two Te-rich glasses mostly read high. It followed the changes among bulk Ge–Ga–Se glasses, but among like tellurides it did worse than assuming none. Other temperatures are unchecked, and many such glasses soften or crystallise below 600 K.", "numerical_tests": "In tests on about ten chalcogenide cells, another k-point moved the value at 300 K by up to 4%, and the recommended 500 eV by about 1% at most. Leaving out the Born charges' forces lowered it by 2 to 6%. VASP's force constants, with our own sum, gave 7% more in one cell. Twice the atoms moved GeSe₂'s by −1 ± 3%.", "cautions": ["Some of these results are doubtful; see the notes after them."], "at_300_k_w_per_m_k": 0.147, "its_standard_error_over_the_cells": 0.002, "by_cell_at_300_k_w_per_m_k": {"1": 0.15, "2": 0.147, "3": 0.157, "4": 0.139, "5": 0.146, "6": 0.147}, "thermal_diffusivity_at_300_k_mm2_per_s": 0.113, "by_temperature_w_per_m_k": {"100 K": 0.136, "150 K": 0.143, "200 K": 0.145, "250 K": 0.147, "300 K": 0.147, "400 K": 0.148, "500 K": 0.149, "600 K": 0.149}, "notes_on_the_results": {"cautions": ["In cells 2, 4 and 5, some interpolated modes away from Γ are imaginary, and are left out."]}}, "minimum_thermal_conductivity": {"method": "Cahill and Pohl's formula, for comparison, with the speeds of sound from Voigt's averages of VASP's r²SCAN+rVV10 elastic constants. For those a learned potential proposed how the ions follow a strain.", "known_error": "It reads high. For about 35 chalcogenides, the value at 300 K was a median 1.3 times the measured one, and 1.1 to 2.1 for eight in ten. Such cells' Young's moduli average about 14% under the measured ones, so the speeds are probably a little low.", "longitudinal_and_transverse_speeds_km_per_s": [2.33, 1.27], "at_300_k_w_per_m_k": 0.27, "at_high_temperature_w_per_m_k": 0.28}, "thermodynamics": {"method": "Our harmonic sums over the same r²SCAN+rVV10 modes of our DFT code, at constant volume.", "known_error": "They weren't checked against measurements. They leave out anharmonicity, expansion, the glass transition and the configurational entropy.", "heat_capacity_j_per_g_k": {"100 K": 0.208, "150 K": 0.242, "200 K": 0.257, "250 K": 0.266, "300 K": 0.27, "400 K": 0.275, "500 K": 0.278, "600 K": 0.279}, "vibrational_entropy_at_300_k_j_per_k_and_mole_of_atoms": 43.9, "zero_point_energy_mev_per_atom": 23.7}, "vibrations": {"method": "Our sums over the same harmonic r²SCAN+rVV10 modes and Allen–Feldman diffusivities of our DFT code, with the cells pooled. A participation ratio is 1 where all atoms share a mode's energy equally.", "known_error": "They weren't checked against measurements. In four cells of various glasses, VASP's wavenumbers agreed within about 5 cm⁻¹ (root mean square). So small a cell describes the lowest band poorly, and overstates a localised mode's participation ratio.", "columns": ["per cent of the modes", "their mean diffusivity in mm²/s", "per cent of the conductivity at 300 K", "their mean participation ratio at Γ", "per cent of the infrared intensity at Γ, by the Born charges of cell 5"], "by_wavenumber_per_cm": {"0 to 20": [3.1, 0.45, 12.7, 0.31, 0.3], "20 to 40": [9.8, 0.268, 24.3, 0.43, 1.9], "40 to 60": [12.2, 0.196, 21.9, 0.44, 3.2], "60 to 80": [12.4, 0.15, 16.9, 0.46, 5.3], "80 to 100": [11.5, 0.11, 11.5, 0.41, 7.6], "100 to 120": [8.0, 0.074, 5.3, 0.32, 5.2], "120 to 140": [4.1, 0.032, 1.2, 0.19, 4.3], "140 to 160": [2.5, 0.011, 0.2, 0.06, 6.1], "160 to 180": [4.9, 0.024, 1.0, 0.11, 7.2], "180 to 200": [6.0, 0.022, 1.1, 0.13, 6.1], "200 to 220": [6.6, 0.023, 1.3, 0.14, 14.2], "220 to 240": [6.5, 0.018, 1.0, 0.13, 11.6], "240 to 260": [6.6, 0.017, 0.9, 0.12, 12.5], "260 to 280": [4.3, 0.012, 0.4, 0.09, 8.0], "280 to 300": [1.5, 0.005, 0.1, 0.05, 5.5], "300 to 320": [0.1, 0.001, 0.0, 0.04, 0.9]}}, "run_times": ["r²SCAN+rVV10 relaxation, perturbation theory and Allen–Feldman sums in our DFT code, 5 runs (100 atoms): 3,833 to 4,123 s each on 16 vCPUs (AMD EPYC).", "r²SCAN+rVV10 relaxation, perturbation theory with a field and Allen–Feldman sums in our DFT code (100 atoms): 3,638 s on 16 vCPUs (AMD EPYC)."]}